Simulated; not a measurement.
{"formula": "Na4PbSi2Te6", "space_group": "C2", "property": "Bader charges", "method": {"name": "r²SCAN+rVV10, with Bader's analysis of the density", "program": "our DFT code", "known_error": "In our tests on over 100 crystals, our DFT code's and VASP's mean charges of an element differed by 0.01 e in the median, and by about 0.3 e at most, in perchlorates, where our DFT code's match a calculation with all the electrons."}, "notes": ["A Bader charge is not an oxidation state: in a salt it's usually smaller, and in an alloy it also counts how the atoms share the space.", "Our own script averages the atoms' charges, and gives any maximum of the density on a bond between two like atoms of a non-metal or metalloid to those atoms.", "The values leave out spin–orbit coupling.", "The remaining notes are on the crystal's structure and ground state.", "Without spin–orbit coupling, the gap in r²SCAN+rVV10 of a compound of Pb, Bi or Po can be far wider than the real one, as it is in PbTe and Bi₂Te₃.", "With spin–orbit coupling a gap in r²SCAN+rVV10 is usually too narrow, so it needn't be nearer the real one than the gap without."], "values": {"mean_charges_e": {"Na": 0.85, "Pb": 0.8, "Si": 0.79, "Te": -0.96}, "mean_basin_volumes_Å3": {"Na": 10.4, "Pb": 28.0, "Si": 15.9, "Te": 49.3}}, "structure": {"cell": {"a": 7.589, "b": 13.13, "c": 8.365, "beta": 107.63}, "sites": [["Na", "2a", 0, 0, 0], ["Na", "2a", 0, 0.3248, 0], ["Na", "2a", 0, 0.6605, 0], ["Na", "2b", 0, 0.4945, 0.5], ["Pb", "2b", 0, 0.1623, 0.5], ["Si", "4c", 0.0482, 0.8285, 0.6473], ["Te", "4c", 0.2344, 0.8297, 0.2562], ["Te", "4c", 0.2359, 0.6696, 0.7431], ["Te", "4c", 0.2411, 0.9852, 0.746]], "relaxed_in": "r²SCAN+rVV10", "starting_structure": "a guess, made by putting other elements into another crystal's structure, and relaxing or resizing it with learned potentials"}, "ground_state": {"method": "r²SCAN+rVV10", "program": "our DFT code", "energy_above_hull_meV_per_atom": 0, "magnetic_order": "none"}, "run_times": {"this_property": ["Our DFT code, r²SCAN+rVV10 single point with Bader charges (13 atoms, 100 k-points): 16 s on 16 vCPUs (AMD EPYC)."]}}